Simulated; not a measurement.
{"formula": "Mg4SnSe6", "space_group": "Cc", "property": "point defect", "of": {"defect": "F on Se's site", "site": ["Se", "4a", 0.1172, 0.2661, 0.2883]}, "method": {"name": "HSE06 supercell at one k-point, with the atoms held where r²SCAN+rVV10 left them after a search in PBEsol, and corrected for its size", "program": "VASP 6.6.1, with our DFT code for the band gap and the permittivities, and pydefect 0.10.1 for the correction"}, "notes": ["The remaining notes are on the crystal's structure and ground state.", "The gap in r²SCAN+rVV10 is typically 20 to 30% too narrow, by our tests."], "caution": "Some of these results are doubtful; see the notes after them.", "values": {"host_band_gap_eV": 2.68, "stable_charges": [1, -1], "transition_levels": [{"charges": "+1/-1", "above_valence_band_eV": 1.55, "below_conduction_band_eV": 1.13}]}, "structure": {"cell": {"a": 12.886, "b": 7.339, "c": 13.01, "beta": 108.16}, "sites": [["Mg", "4a", 0, 0.1007, 0], ["Mg", "4a", 0.1253, 0.1031, 0.7897], ["Mg", "4a", 0.152, 0.3814, 0.4848], ["Mg", "4a", 0.3499, 0.1494, 0.1223], ["Sn", "4a", 0.4153, 0.2772, 0.7435], ["Se", "4a", 0.0331, 0.2228, 0.5891], ["Se", "4a", 0.1172, 0.2661, 0.2883], ["Se", "4a", 0.1707, 0.266, 0.9825], ["Se", "4a", 0.3288, 0.0164, 0.8035], ["Se", "4a", 0.345, 0.2156, 0.5418], ["Se", "4a", 0.3928, 0.4018, 0.2919]], "relaxed_in": "r²SCAN+rVV10", "starting_structure": "a calculated one from the Alexandria database"}, "ground_state": {"method": "r²SCAN+rVV10", "program": "our DFT code", "energy_above_hull_meV_per_atom": 100, "magnetic_order": "none"}, "notes_on_the_results": {"notes": ["Charges from +1 to −1 were calculated, in a supercell of 66 atoms whose images lie 12.8 Å apart. There, at one mean-value k-point, away from Γ, VASP relaxed 16 defect structures with PBEsol, and then, with r²SCAN+rVV10, the best at each charge that the defect held. A relaxation stops, often at its first step in the second functional, once it is predicted to gain under 4 meV more in the first or 8 meV in the second, and that gain is counted. One that runs out of steps may have up to 50 meV left. The size correction (after Kumagai and Oba) uses a static permittivity of 9.3 to 11.1 by axis. Of three sites it is on the one that is lowest at a charge of +1, by 0.15 and 0.25 eV in PBEsol. Its other charges were started only there, and on another site its levels may differ. Of the six sites that Se has, only three were calculated.", "VASP then ran HSE06 on three of the defect's structures and on the perfect cell, with the atoms held. Those are the states that were stable in r²SCAN or might become so, and the hybrid hasn't tested any other charge. The valence-band top is the perfect cell's highest level, moved by r²SCAN's step from its k-point to the true top, and the gap of 2.7 eV is HSE06's by our DFT code. These values leave out spin–orbit coupling, which narrows the ground state's gap by 0.07 eV.", "As the Fermi level rises through the gap, the defect's charge goes from +1 to −1. (+1/−1) lies 1.55 eV above the valence-band top and 1.13 eV below the conduction-band bottom. It takes more than one electron at once (negative U), and there the charge 0 lies 0.27 eV higher.", "Counting from the valence-band top, the study from r²SCAN+rVV10's energies, in the same gap, has (+1/−1) at 1.44 eV.", "At a charge of +1, it has 1 Mg at 1.95 Å and 1 Sn at 2.10 Å, where Se had 1 Sn at 2.50 Å and 2 Mg at 2.60 to 2.71 Å (of which 1 Mg is now 3.69 Å away), and lies 0.9 Å off the site. At a charge of −1, it has 3 Mg at 1.99 to 2.18 Å, where Se had 1 Sn at 2.50 Å and 2 Mg at 2.60 to 2.71 Å (of which 1 Sn is now 2.78 Å away), and lies 2.1 Å off the site, and one Sn atom has moved 1.0 Å towards the defect's site.", "At a charge of −1 it has moved so far that it is really an interstitial beside a vacancy. Only the nearest neighbours are listed, so longer bonds may be left out.", "HSE06 often makes so wide a gap too narrow, by a few tenths of an eV or, in the widest, by over 2 eV, so levels may lie further from one edge or both than is given, and one just inside the true gap may be missed."], "on_the_method": {"known_error": "Twenty donors' levels were 0.13 eV from measured ones on average, but the eight deeper than 0.1 eV were 0.3 off and the worst 1.2."}}, "run_times": {"this_property": ["Our DFT code, r²SCAN single point (22 atoms, 18 k-points): 14 s on 4 vCPUs (AMD EPYC).", "Our DFT code, r²SCAN single point (22 atoms, 64 k-points): 22 s on 16 vCPUs (Intel Xeon).", "Our DFT code, r²SCAN single point with band energies, 4 runs (22 atoms): from 17 s (32 k-points, bands at 4 k-points) to 44 s (18 k-points, bands at 61 k-points) on 16 vCPUs (Intel Xeon), summing to 1.9 min.", "Our DFT code, HSE06 single point with band energies (22 atoms, 18 k-points, bands at 1 k-point): 2.5 min on 32 vCPUs (Intel Xeon).", "Our DFT code, r²SCAN DFPT Γ-point phonons, permittivity and Born charges with their ground state (22 atoms, 30 k-points, further k-points of its own for the field's response): 5.4 min on 16 vCPUs (Intel Xeon).", "pydefect, finite-size charge corrections, 16 runs: 2 to 3 s each on 4 vCPUs (Intel Xeon), summing to 33 s.", "Its runs, timed or not, include those on the perfect crystal, and the semilocal search for the defect's structures."]}}